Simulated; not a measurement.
{"formula": "Yb5Fe4Al17Si6", "space_group": "P4/mmm", "property": "orbital make-up of the electronic states", "method": {"name": "r²SCAN, with Löwdin's projections of the states", "program": "our DFT code", "known_error": "In our tests on 61 crystals, our DFT code and VASP agreed within 0.05 eV on a centre and 1 point on a share nine times in ten, but another choice of orbitals often changes a share by 10 to 60% of itself, and typically moves a centre by 0.1 eV, or by 0.3 for an early metal's d and 0.7 for a metal's p."}, "notes": ["Our DFT code projects the states on free atoms' orbitals, made orthogonal by Löwdin's method, and our own script averages over energy, so counts and shares are approximate.", "A shell's centre is the mean energy of the middle 80% of its filled states, over all its element's atoms, and its marks are the means around their 10% and 90% points. Its count includes its share of the bonds, so a formally empty shell has one too.", "Energies are from the Fermi level, and states are counted down to −12 eV, or −17 for Yb 5d, Al 3p and Si 3p. A shell may have gaps between its marks, so its centre is a mean and needn't be a level. Weight in a distant band can pull a mark far out, and the centre too.", "Densities of states are of both spins, and are converged to about 5%, except beside narrow peaks and in dips. Those at the Fermi level are averaged over about 0.1 eV, so beside a steep edge they take in its tail.", "The rest of the states lies in shells that aren't named, such as most elements' outer s, or in no orbital, as between the atoms. Most metals' empty p shells aren't projected on, so their neighbours' counts and shares take in part of that weight.", "The d shell of Yb is wide enough to take in part of the neighbours' states, so its weight in the filled states and at the Fermi level can be too high.", "These states are calculated without spin–orbit coupling, which would split Yb 4f.", "The remaining notes are on the crystal's structure and ground state.", "r²SCAN binds trivalent Yb too weakly, by about 0.6 eV for each Yb atom beyond its usual error, and divalent YbCl₂ by 0.4, in our tests against measurement. It also puts Yb's filled 4f levels too high, which narrows the gap of a compound of divalent Yb or closes it. r²SCAN puts the magnetic metals Cr, Fe and Co too low in energy beside many of their compounds, so one that has been made can seem unstable, most of all where that element is among its competing phases.", "r²SCAN can give a metal moments that are too large, or that the real one lacks, and can choose the wrong order."], "caution": "The crystal's structure or ground state is in some doubt; see the notes after the results.", "structure": {"cell": {"a": 11.427, "c": 3.975}, "sites": [["Yb", "1a", 0, 0, 0], ["Yb", "4n", 0.2564, 0.5, 0], ["Fe", "4l", 0.2953, 0, 0], ["Al", "1d", 0.5, 0.5, 0.5], ["Al", "4j", 0.207, 0.207, 0], ["Al", "4k", 0.3326, 0.3326, 0.5], ["Al", "8q", 0.1138, 0.3713, 0.5], ["Si", "2f", 0, 0.5, 0], ["Si", "4m", 0.1796, 0, 0.5]], "relaxed_in": "r²SCAN", "starting_structure": "a calculated one from the Materials Project"}, "values": {"filled_shells": {"Yb 5d": {"electrons_per_atom": 2.4, "centre_eV": -3.52, "lower_mark_eV": -8.2, "upper_mark_eV": -0.8}, "Yb 4f": {"electrons_per_atom": 13.7, "centre_eV": -0.52, "lower_mark_eV": -0.7, "upper_mark_eV": -0.4}, "Fe 3d": {"electrons_per_atom": 7.2, "centre_eV": -1.98, "lower_mark_eV": -4.0, "upper_mark_eV": -0.6}, "Al 3p": {"electrons_per_atom": 2.1, "centre_eV": -3.84, "lower_mark_eV": -8.7, "upper_mark_eV": -0.9}, "Si 3p": {"electrons_per_atom": 2.7, "centre_eV": -4.15, "lower_mark_eV": -7.7, "upper_mark_eV": -1.5}}, "states_at_the_fermi_level_per_eV_per_atom": 0.39, "mean_states_per_eV_per_atom_in_ranges_from_the_fermi_level": {"−1.5 to 0 eV": 1.88, "−0.3 to 0 eV": 0.58, "0 to 0.3 eV": 0.32, "0 to 1.5 eV": 0.39}, "shares_at_the_fermi_level_percent": {"Yb 4f": 26, "Al 3p": 24, "Fe 3d": 20, "Yb 5d": 13, "Si 3p": 9, "the rest": 9}, "states_at_the_fermi_level_per_eV_per_atom_of_its_element": {"Yb 5d": 0.33, "Yb 4f": 0.65, "Fe 3d": 0.61, "Al 3p": 0.18, "Si 3p": 0.18}}, "ground_state": {"method": "r²SCAN", "program": "our DFT code", "energy_above_hull_meV_per_atom": 90, "magnetic_order": "antiferromagnetic", "kind_of_order_is_decided_in_this_method": false}, "notes_on_the_results": {"notes": ["Within 1.5 eV of the Fermi level the density of states, per eV and atom and averaged over about 0.1 eV, is highest (7.94) at −0.50 eV. It stays above half of that from −0.62 to −0.38 eV. Within 1.5 eV of the Fermi level it is lowest (0.28) at +0.25 eV.", "The remaining notes are on the crystal's structure and ground state.", "The magnetic order is undecided, since the lowest states are too close to rank with confidence.", "Spin–orbit coupling takes the ground state's density of states at the Fermi level from 0.39 to 0.53 per eV per atom."]}, "run_times": {"this_property": ["Our DFT code, r²SCAN single point with density of states (64 atoms, 45 k-points, 324-point k-mesh for the density of states, spin-polarised): 6.6 min on 16 vCPUs (AMD EPYC)."]}}